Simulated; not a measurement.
{"formula": "La5Ag4In", "space_group": "P4/mmm", "property": "optical response and colour of a metal", "method": {"name": "r²SCAN", "program": "dft", "known_error": "In our tests on 21 metals, its reflectance near 633 nm missed the measured one by 4 percentage points in the median, but by 19 to 28 in copper, TiN and AuAl₂, and in an earlier test by 38 in VN."}, "notes": ["The spectrum is that of independent particles, without local fields or spin–orbit coupling. The free electrons' damping isn't calculated, but taken as 0.1 eV. The transitions between bands are smeared by 0.1 eV, and their lifetimes, which would smooth peaks and dips, are left out.", "A reflectance is a flat surface's at normal incidence, and the colour is that of its mirror reflection in daylight. They and ε are means over polarisations. The film is free-standing and has that mean ε, and the sunlight is AM1.5G. The sphere is far smaller than the wavelength, and a value for a range is a mean over photon energy.", "r²SCAN puts the filled d bands of Ag too high, so any transitions from them begin too low, in a true metal by some tenths of an eV. r²SCAN misplaces the f levels of La, so the transitions from or to them are unreliable.", "The lowest plasmon is taken as the first energy at which ε₁ rises through zero with an ε₂ under 2, or under 5 if that zero is sharp. The strongest peak of energy loss can lie far higher. Over 8 eV ε₁ often grazes zero, so the plasmon can be many eV wide, and another zero could have counted. Its energy hasn't been tested against measurement."], "values": {"unscreened_plasma_energy_of_free_electrons_eV": 3.64, "least_unscreened_plasma_energy_over_polarisations_eV": 3.15, "polarisation_of_plasmon_and_onset": "across c", "lowest_plasmon_eV": 10.58, "interband_onset_eV": null, "reflectance_percent": {"450 nm": 49, "550 nm": 54, "633 nm": 55, "650 nm": 55}, "permittivity_at_633_nm": {"ε1": -4.0, "ε2": 14}, "interband_ε2": {"0.5 eV": 66, "0.75 eV": 37, "1 eV": 26, "1.25 eV": 24, "1.5 eV": 19, "2 eV": 14, "3 eV": 8.0, "5 eV": 4.9}, "plasmonic_quality_−ε1/ε2_at_633_nm": 0.28, "colour_CIELAB": {"L*": 78, "a*": -2, "b*": 4, "C*": 5}, "sunlight_absorbed_by_an_opaque_piece_percent": 41, "daylight_through_a_10_nm_film_percent": 32, "width_of_hyperbolic_range_eV": 0.0, "absorption_of_a_small_sphere_in_water_um2_per_um3": {"400 to 700 nm": 24, "700 to 1350 nm": 6.6}, "mean_interband_ε2_from_800_to_2500_nm": 32}, "structure": {"cell": {"a": 3.823, "c": 19.446}, "sites": [["La", "1a", 0, 0, 0], ["La", "2g", 0, 0, 0.1961], ["La", "2g", 0, 0, 0.3928], ["Ag", "2h", 0.5, 0.5, 0.0978], ["Ag", "2h", 0.5, 0.5, 0.2921], ["In", "1d", 0.5, 0.5, 0.5]], "relaxed_in": "r²SCAN", "starting_structure": "a calculated one from the Alexandria database"}, "ground_state": {"method": "r²SCAN", "program": "dft", "energy_above_hull_meV_per_atom": 14, "magnetic_order": "none"}, "notes_on_the_results": {"notes": ["The free electrons' plasma energy is 3.64 eV (3.9 across c and 3.1 along c). The plasmon is given for light polarised across c, where the crystal conducts best. That polarisation's ε₁ first rises through zero at 4.93 eV, but with an ε₂ of 4.7 that is too damped to count as a plasmon. With such a loss a zero counts only if its width is under a fifth of its energy, and this one's width is 1.17 eV. The lowest zero that is sharp, or has little loss, is the plasmon at 10.58 eV.", "Up to 8 eV, the mean ε₂ of the transitions between bands has a local peak of 6.4 at 5.4 eV. For light polarised across c, the ε₂ of the transitions between bands is already over 1 at 0.3 eV, the lowest energy that is looked at, so no onset is given. A clear window, in which it stays under 1 just above the plasmon, is looked for only where the plasmon lies under 5 eV.", "Between 0.5 and 5 eV, a small sphere of it in water absorbs with its most prominent peak at 4.84 eV, where its cross-section for each volume is 76 μm² per μm³ and ε is −0.54 + 5.1i. The sphere's plasmon needs ε₁ near −3.5 and a small ε₂.", "From 5.32 eV to 5.55 eV, ε₁ is negative for one polarisation and positive for another, and that is the widest of several such stretches. But to count as hyperbolic it has to be larger in size than ε₂ in both, and no such range is 0.05 eV wide. Within that stretch it comes nearest at 5.40 eV, where ε is −0.54 + 6.6i across c and 0.40 + 5.7i along c."]}, "run_times": {"this_property": ["r²SCAN single point with independent-particle optics (10 atoms, 256 k-points, 128-point k-mesh for the optics, 213 bands, k·p interpolation between the k-points): 2.8 min on 4 vCPUs (AMD EPYC)."]}}